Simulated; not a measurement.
{"formula": "K2MgB4N4H20", "space_group": "I4_1/a", "property": "phonon spectrum", "method": {"name": "harmonic phonons by finite displacements in r²SCAN", "program": "Our DFT code for the forces and phonopy 4.13 for the interpolation, with our own scripts for the force constants and sums", "known_error": "In our tests of r²SCAN, 11 of 136 crystals with a measured structure had an imaginary mode, and in 7 crystals whose lowest mode was at 20i to 73i cm⁻¹, VASP's lay within 9 cm⁻¹ of it."}, "notes": ["The force constants are from frozen waves at 4 distinct wavevectors, on a superlattice that is at least 19 Å across.", "The LO–TO splitting is from Born charges and ε∞ found by perturbation theory in our DFT code with r²SCAN.", "The optical frequencies at Γ are without the shift of the longitudinal modes.", "The zone's boundary is listed only where a wave doubles the cell.", "The dispersion's lines are in the reciprocal axes of the conventional cell, and run from Γ up to the wave that doubles the primitive cell. A point with * is interpolated, which is least sure for the lowest branches, and can make a real mode imaginary. At ζ = 0 the longitudinal modes have their shift for that direction. Only the lowest and the highest modes are listed, and … stands for the rest.", "A negative frequency is an imaginary one.", "Wavevectors q are in the reciprocal axes of the conventional cell.", "The remaining notes are on the crystal's structure and ground state.", "The gap in r²SCAN is typically 20 to 30% too narrow, by our tests."], "caution": "Some of these results are doubtful; see the notes after them.", "structure": {"origin_choice": 2, "cell": {"a": 9.523, "c": 13.433}, "sites": [["K", "8c", 0, 0, 0], ["Mg", "4b", 0, 0.25, 0.625], ["B", "16f", 0.0217, -0.0092, 0.7545], ["N", "16f", 0.1114, 0.1211, 0.7217], ["H", "16f", -0.0072, 0.0906, 0.316], ["H", "16f", 0.076, 0.4257, 0.1765], ["H", "16f", 0.0717, 0.3872, 0.4669], ["H", "16f", 0.095, 0.4704, 0.7822], ["H", "16f", 0.1596, 0.4557, 0.5564]], "relaxed_in": "r²SCAN", "starting_structure": "a measured one from the Crystallography Open Database"}, "values": {"has_imaginary_modes": null, "highest_frequency_cm-1": 3499, "optical_frequencies_at_gamma_cm-1": [-22, -22, 38, 48, 48, 57, 57, 58, 58, 68, 68, 71, 81, 81, 85, 92, 92, 95, 103, 116, 121, 121, 125, 125, 126, 136, 143, 143, 143, 150, 157, 159, 159, 159, 160, 169, 174, 175, 175, 198, 198, 198, 205, 207, 208, 208, 220, 371, 374, 401, 402, 402, 404, 404, 404, 409, 413, 450, 450, 455, 455, 473, 476, 513, 513, 523, 523, 532, 547, 566, 576, 827, 827, 827, 828, 828, 838, 848, 849, 856, 857, 858, 858, 858, 859, 859, 862, 864, 866, 868, 870, 870, 872, 874, 874, 1065, 1067, 1067, 1072, 1072, 1072, 1074, 1076, 1147, 1159, 1159, 1162, 1165, 1165, 1165, 1166, 1175, 1175, 1175, 1176, 1176, 1176, 1176, 1176, 1180, 1180, 1181, 1184, 1187, 1187, 1190, 1190, 1267, 1267, 1267, 1269, 1269, 1269, 1269, 1270, 1600, 1600, 1608, 1614, 1616, 1616, 1619, 1632, 2308, 2308, 2310, 2310, 2315, 2316, 2320, 2322, 2322, 2322, 2326, 2326, 2326, 2327, 2327, 2331, 2335, 2335, 2345, 2346, 2349, 2350, 2355, 2355, 3432, 3432, 3432, 3433, 3434, 3434, 3434, 3435, 3496, 3496, 3496, 3497, 3497, 3497, 3497, 3498], "highest_longitudinal_frequency_at_gamma_cm-1": 3499, "frequencies_at_zone_boundary_cm-1": {"q = (1/2, 0, 1/2)": [28, 30, 35, 41, 46, 47, 50, 51, 55, 58, 60, 65, 71, 81, 81, 86, 89, 92, 94, 99, 101, 103, 109, 110, 112, 123, 128, 132, 132, 136, 140, 146, 151, 154, 157, 159, 160, 169, 169, 172, 173, 177, 199, 200, 201, 203, 206, 207, 223, 224, 369, 371, 402, 402, 403, 403, 405, 409, 409, 412, 450, 452, 453, 456, 475, 475, 513, 517, 519, 525, 537, 544, 570, 574, 825, 826, 828, 830, 832, 834, 849, 849, 855, 856, 857, 858, 858, 860, 861, 862, 866, 867, 867, 869, 870, 871, 874, 880, 1066, 1068, 1070, 1072, 1073, 1074, 1076, 1077, 1150, 1157, 1158, 1163, 1163, 1165, 1166, 1167, 1175, 1175, 1176, 1176, 1176, 1176, 1177, 1177, 1181, 1183, 1184, 1186, 1187, 1188, 1190, 1190, 1267, 1268, 1268, 1269, 1269, 1270, 1270, 1270, 1598, 1604, 1605, 1613, 1617, 1619, 1623, 1629, 2307, 2308, 2309, 2310, 2318, 2319, 2321, 2322, 2322, 2324, 2326, 2327, 2329, 2329, 2331, 2335, 2338, 2342, 2345, 2348, 2349, 2352, 2355, 2356, 3432, 3432, 3433, 3433, 3434, 3434, 3434, 3435, 3496, 3496, 3496, 3497, 3497, 3497, 3498, 3498], "q = (1/2, 1/2, 0)": [30, 30, 38, 38, 40, 40, 50, 50, 62, 62, 73, 73, 75, 75, 83, 83, 88, 88, 93, 93, 104, 104, 112, 112, 122, 122, 123, 123, 135, 135, 143, 143, 153, 153, 160, 160, 163, 163, 168, 168, 174, 174, 198, 198, 206, 206, 211, 211, 216, 216, 369, 369, 402, 402, 404, 404, 406, 406, 410, 410, 452, 452, 454, 454, 475, 475, 517, 517, 520, 520, 542, 542, 571, 571, 827, 827, 830, 830, 833, 833, 848, 848, 856, 856, 857, 857, 859, 859, 862, 862, 867, 867, 868, 868, 872, 872, 876, 876, 1067, 1067, 1071, 1071, 1072, 1072, 1077, 1077, 1153, 1153, 1161, 1161, 1165, 1165, 1167, 1167, 1175, 1175, 1175, 1175, 1176, 1176, 1177, 1177, 1183, 1183, 1183, 1183, 1188, 1188, 1191, 1191, 1268, 1268, 1268, 1268, 1270, 1270, 1270, 1270, 1601, 1601, 1607, 1607, 1620, 1620, 1625, 1625, 2308, 2308, 2308, 2308, 2320, 2320, 2321, 2321, 2323, 2323, 2325, 2325, 2329, 2329, 2333, 2333, 2342, 2342, 2344, 2344, 2350, 2350, 2355, 2355, 3432, 3432, 3433, 3433, 3434, 3434, 3434, 3434, 3496, 3496, 3497, 3497, 3497, 3497, 3498, 3498], "q = (0, 0, 1)": [35, 35, 37, 37, 50, 50, 57, 57, 58, 58, 62, 62, 88, 88, 88, 88, 96, 96, 100, 100, 101, 101, 108, 108, 116, 116, 121, 121, 140, 140, 140, 140, 152, 152, 162, 162, 164, 164, 172, 172, 177, 177, 196, 196, 207, 207, 209, 209, 213, 213, 368, 368, 402, 402, 404, 404, 405, 405, 412, 412, 449, 449, 455, 455, 476, 476, 512, 512, 526, 526, 539, 539, 578, 578, 823, 823, 830, 830, 832, 832, 850, 850, 856, 856, 857, 857, 861, 861, 862, 862, 867, 867, 868, 868, 872, 872, 878, 878, 1066, 1066, 1072, 1072, 1073, 1073, 1077, 1077, 1156, 1156, 1158, 1158, 1165, 1165, 1167, 1167, 1175, 1175, 1176, 1176, 1176, 1176, 1177, 1177, 1180, 1180, 1186, 1186, 1187, 1187, 1189, 1189, 1267, 1267, 1269, 1269, 1269, 1269, 1270, 1270, 1598, 1598, 1612, 1612, 1618, 1618, 1626, 1626, 2307, 2307, 2311, 2311, 2319, 2319, 2324, 2324, 2325, 2325, 2326, 2326, 2327, 2327, 2335, 2335, 2338, 2338, 2342, 2342, 2352, 2352, 2357, 2357, 3432, 3432, 3433, 3433, 3434, 3434, 3434, 3434, 3496, 3496, 3496, 3496, 3497, 3497, 3498, 3498]}, "dispersion_cm-1": {"(ζ, 0, 0)": {"ζ = 0": [-22, 0, 0, 0, 38, 39, 48, 53, 57, 57, 58, 58, 68, 68, 71, 81, 81, 85, "…", 3496, 3497, 3497, 3497, 3498, 3498], "ζ = 1/2*": [28, 32, 38, 40, 42, 42, 52, 56, 58, 60, 63, 72, 73, 75, 79, "…", 3497, 3497, 3497, 3498, 3498], "ζ = 1": [35, 35, 37, 37, 50, 50, 57, 57, 58, 58, 62, 62, 88, 88, 88, 88, 96, 96, 100, 100, 101, 101, 108, 108, 116, 116, 121, 121, 140, 140, 140, 140, "…", 3434, 3434, 3496, 3496, 3496, 3496, 3497, 3497, 3498, 3498]}, "(ζ, ζ, 0)": {"ζ = 0": [-22, 0, 0, 0, 38, 39, 48, 53, 57, 57, 58, 58, 68, 68, 71, 81, 81, 85, "…", 3496, 3497, 3497, 3497, 3498, 3498], "ζ = 1/4*": [20, 22, 23, 36, 38, 45, 47, 54, 55, 62, 63, 63, 72, 74, 75, "…", 3496, 3496, 3497, 3497, 3497, 3497, 3498], "ζ = 1/2": [30, 30, 38, 38, 40, 40, 50, 50, 62, 62, 73, 73, 75, 75, 83, 83, 88, 88, 93, 93, 104, 104, 112, 112, 122, 122, 123, 123, 135, 135, "…", 3434, 3434, 3496, 3496, 3497, 3497, 3497, 3497, 3498, 3498]}, "(0, 0, ζ)": {"ζ = 0": [-22, -22, 0, 0, 0, 38, 48, 48, 57, 57, 58, 58, 68, 68, 72, 81, 81, 85, 92, 92, 103, 115, "…", 3496, 3496, 3497, 3497, 3497, 3497, 3499], "ζ = 1/2*": [21, 21, 31, 31, 40, 50, 50, 53, 54, 56, 62, 62, 63, 79, 79, 80, 87, 93, 99, 100, 100, "…", 3496, 3497, 3497, 3497, 3497, 3497, 3499], "ζ = 1": [35, 35, 37, 37, 50, 50, 57, 57, 58, 58, 62, 62, 88, 88, 88, 88, 96, 96, 100, 100, 101, 101, 108, 108, 116, 116, 121, 121, 140, 140, 140, 140, "…", 3434, 3434, 3496, 3496, 3496, 3496, 3497, 3497, 3498, 3498]}}, "density_of_states": {"bin_width_cm-1": 200, "percent_of_modes": [24, 4, 12, 0, 13, 17, 4, 1, 4, 0, 0, 13, 0, 0, 0, 0, 0, 9], "percent_imaginary": "<0.1"}, "mean_frequency_cm-1": null, "zero_point_energy_meV_per_atom": null, "vibrational_entropy_J_per_K_mol_atoms": null, "isochoric_heat_capacity_J_per_K_mol_atoms": null}, "ground_state": {"method": "r²SCAN", "program": "our DFT code", "energy_above_hull_meV_per_atom": 34, "magnetic_order": "none"}, "notes_on_the_results": {"notes": ["It isn't settled whether any mode is imaginary. The lowest calculated mode is 22i cm⁻¹ at Γ. That mode's stiffness is within the calculation's noise of zero. It has 30% of its kinetic energy on K, 27% on N, 23% on B and 20% on H. H moves furthest.", "The sums over the modes don't count as values, since they need every mode to be real, which is in doubt. With every imaginary mode taken as a real one of the same size, the sums over the zone give a mean frequency of 1122 cm⁻¹, a zero-point energy of 208.7 meV per atom, and at 298 K an entropy of 13.1 and a heat capacity of 10.2 J/(K·mol of atoms). The lowest gap in the spectrum runs from 233 to 368 cm⁻¹."]}, "run_times": {"this_property": ["Our DFT code, r²SCAN single point, 218 runs: from 10 s (62 atoms, 32 k-points) to 32 s (124 atoms, 16 k-points) on 16 vCPUs (AMD EPYC), summing to 79 min.", "Our DFT code, r²SCAN DFPT permittivity and Born charges with their ground state (62 atoms, 16 k-points, further k-points of its own for the field's response): 66 s on 4 vCPUs (AMD EPYC).", "phonopy, phonon spectrum and thermal properties from given force constants (62 atoms): 42 s on 4 vCPUs (AMD EPYC).", "phonopy, phonon density of states from given force constants (62 atoms): 16 s on 4 vCPUs (AMD EPYC).", "phonopy, phonon dispersion from given force constants (62 atoms): 3 s on 4 vCPUs (AMD EPYC).", "Together these used 21 vCPU-hours."]}}